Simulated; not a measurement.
{"formula": "Li10Zn4O9", "space_group": "P4_2/nmc", "property": "relaxed structure and formation energy", "method": {"name": "r²SCAN", "program": "dft", "known_error": "On oxides and halides in our tests, it missed measured formation enthalpies by 0.07 eV per atom and volumes by 1% on average. Its competing phases and elements may have used one too. Put on one zero, their energies agreed within 0.13 meV per atom in nine of ten, but about one magnetic run in fifty ended in another state."}, "notes": ["A learned potential took the relaxation's first steps, and DFT finished it. No distortion of lower symmetry was looked for, except any that an order of spins or orbitals brings, so the crystal may be unstable against one.", "The hull is built from a list of measured and predicted phases of these elements, in the same method. Most of those were relaxed by a learned potential and then loosely by DFT, which in a few left the potential's cell as it was.", "A label such as Li1 counts that element's sites, in the structure's order.", "The formation energy is relative to bcc Li, hcp Zn and O₂ molecules.", "Our list of phases has no other structure of this formula, so none was compared.", "The gap in r²SCAN is typically 20 to 30% too narrow, by our tests."], "structure": {"origin_choice": 2, "cell": {"a": 9.666, "c": 4.624}, "sites": [["Li", "4d", 0.25, 0.25, 0.0794], ["Li", "16h", 0.0627, 0.1059, 0.5389], ["Zn", "8g", 0.25, 0.5883, 0.5184], ["O", "2a", 0.75, 0.25, 0.75], ["O", "8f", 0.5765, 0.4235, 0.25], ["O", "8g", 0.25, 0.0924, 0.3191]], "relaxed_in": "r²SCAN", "before_relaxation": {"source": "a calculated one from the Materials Project", "space_group": "P4_2/nmc", "origin_choice": 2, "cell": {"a": 9.661, "c": 4.623}, "sites": [["Li", "4d", 0.25, 0.25, 0.0809], ["Li", "16h", 0.0626, 0.1055, 0.5407], ["Zn", "8g", 0.25, 0.5881, 0.5186], ["O", "2a", 0.75, 0.25, 0.75], ["O", "8f", 0.5758, 0.4242, 0.25], ["O", "8g", 0.25, 0.0926, 0.3196]]}}, "values": {"formation_energy_eV_per_atom": -1.884, "energy_above_hull_meV_per_atom": 0, "cohesive_energy_eV_per_atom": 3.94, "band_gap_eV": 2.96, "gap_is_direct": true, "least_direct_gap_eV": 2.96, "density_g_per_cm3": 3.65, "volume_Å3_per_atom": 9.39, "magnetic_order": "none", "dimensions_of_bonding": 3, "is_polar": false, "nearest_neighbours_Å": {"Li–O": 1.88, "Zn–O": 1.97}, "neighbours": {"Li1": "4 O (2 at 1.88 and 2 at 1.94 Å) [LiO₄ tetrahedron, angles 103 to 111°]", "Li2": "4 O (2 at 1.92, 1 at 2.02 and 1 at 2.08 Å) [LiO₄ tetrahedron, angles 97 to 133°]", "Zn": "4 O (1 at 1.97, 2 at 1.99 and 1 at 2.00 Å) [ZnO₄ tetrahedron, angles 102 to 115°]", "O1": "4 Zn at 2.00 Å", "O2": "4 Li (2 at 1.92 and 2 at 2.02 Å) and 2 Zn at 1.99 Å", "O3": "6 Li at 1.88 to 2.08 Å and 1 Zn at 1.97 Å"}, "shortest_distances_of_other_pairs_Å": {"Li–Li": 2.29, "Li–Zn": 2.61, "Zn–Zn": 3.08}, "lowest_mixture_of_other_formulas": [{"formula": "Li6ZnO4", "space_group": "P4_2/nmc", "share_of_atoms": 0.797, "formation_energy_eV_per_atom": -1.94, "structure_is_from": "the Materials Project"}, {"formula": "ZnO", "space_group": "P6_3mc", "share_of_atoms": 0.203, "formation_energy_eV_per_atom": -1.636, "structure_is_from": "the Materials Project"}], "energy_above_that_mixture_meV_per_atom": -5}, "notes_on_the_results": {"notes": ["Through its 4 O, Li1 shares edges with 6 Li, and corners with 8 Li (Li–O–Li 104 to 122°) and 4 Zn. Through its 4 O, Li2 shares edges with 4 Li and 1 Zn, and corners with 8 Li (Li–O–Li 93 to 166°) and 4 Zn. Through its 4 O, Zn shares edges with 2 Li, and corners with 10 Li and 5 Zn (Zn–O–Zn 101 to 113°).", "The relaxed crystal is itself among the listed phases, one from the Materials Project, and the Materials Project or the COD lists a sample in its space group.", "No moments survive from a start with parallel spins.", "The band gap is direct, at Γ."]}, "run_times": {"relaxation_and_ground_state": ["The learned potential PET-MAD, first guess at the structure, which DFT may not use (46 atoms): 16 s on 4 vCPUs (AMD EPYC).", "r²SCAN single point (46 atoms, 24 k-points, spin-polarised): 21 s on 4 vCPUs (AMD EPYC).", "r²SCAN single point (46 atoms, 90 k-points): 10 s on 16 vCPUs (AMD EPYC).", "r²SCAN relaxation (46 atoms, 24 k-points, 5 steps): 13 s on 16 vCPUs (AMD EPYC).", "r²SCAN single point with band energies (46 atoms, 24 k-points, bands at 39 k-points): 16 s on 16 vCPUs (AMD EPYC).", "r²SCAN single point with band energies (46 atoms, 24 k-points, bands at 3 k-points): 14 s on 4 vCPUs (AMD EPYC).", "Together these used 14 vCPU-minutes."]}}